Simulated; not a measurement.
{"formula": "Sr2CaWO6", "space_group": "I4/m", "property": "point defect", "of": {"defect": "La on Sr's site"}, "method": {"name": "HSE06 supercell at one k-point, with the atoms held where r²SCAN left them after a search in PBEsol, and corrected for its size", "program": "VASP 6.6.1, with our DFT code for the band gap and the permittivities, and pydefect 0.10.1 for the correction"}, "notes": ["Charges from +1 to −1 were calculated, in a supercell of 60 atoms whose images lie 10.0 Å apart. There, at one mean-value k-point, away from Γ, VASP relaxed eleven defect structures with PBEsol, and then, with r²SCAN, the best at each charge that the defect held. A relaxation stops, often at its first step in the second functional, once it is predicted to gain under 4 meV more in the first or 8 meV in the second, and that gain is counted. One that runs out of steps may have up to 50 meV left. The size correction (after Kumagai and Oba) uses a static permittivity of 18 to 32 by axis.", "Only the nearest neighbours are listed, so longer bonds may be left out.", "In such a compound of W, HSE06's gap may be too wide as well as too narrow, and the levels' depths err with it.", "The remaining notes are on the crystal's structure and ground state.", "A real form can lie above another if it is made at high pressure or temperature. DFT can also misrank two forms, as r²SCAN puts rutile above anatase, and hcp Co above bcc.", "In a wide-gap oxide of Ti, V, Nb, Ta, Mo or W, the gap in r²SCAN is typically 0 to 15% below the measured edge of absorption, by our tests."], "caution": "Some of these results are doubtful; see the notes after them.", "values": {"host_band_gap_eV": 4.53, "stable_charges": null, "transition_levels": [{"charges": "+1/0", "above_valence_band_eV": null, "below_conduction_band_eV": null}]}, "structure": {"cell": {"a": 5.754, "c": 8.355}, "sites": [["Sr", "4d", 0, 0.5, 0.25], ["Ca", "2a", 0, 0, 0], ["W", "2b", 0, 0, 0.5], ["O", "4e", 0, 0, 0.2694], ["O", "8h", 0.2091, 0.3366, 0]], "relaxed_in": "r²SCAN", "starting_structure": "a calculated one from the Materials Project"}, "ground_state": {"method": "r²SCAN", "program": "our DFT code", "energy_above_hull_meV_per_atom": 17, "magnetic_order": "none"}, "notes_on_the_results": {"notes": ["The perfect crystal gains by a distortion that a defect or a carrier set off in another calculation, so it is probably unstable at 0 K, and these numbers are for the undistorted form.", "VASP then ran HSE06 on two of the defect's structures and on the perfect cell, with the atoms held. Those are the states that were stable in r²SCAN or might become so, with any other spin that lay lowest in PBEsol but that neither of the two could hold, and the hybrid hasn't tested any other charge. The valence-band top is the perfect cell's highest level, moved by r²SCAN's step from its k-point to the true top, and the gap of 4.5 eV is HSE06's by our DFT code. These values leave out spin–orbit coupling, which narrows the ground state's gap by 0.03 eV.", "The study in r²SCAN has these doubts. An electron traps itself beside it by 0.79 eV, and in the perfect crystal by 0.69 eV, so the defect hardly binds it, and the energy and levels at a charge of 0 aren't counted. The hybrid ran only on its structures, so a level beside a charge of 0 isn't settled here either.", "As the Fermi level rises through the gap, the defect's charge seems to go from +1 to 0. (+1/0) isn't settled, and came out 3.98 eV above the valence-band top and 0.55 eV below the conduction-band bottom. No negative state was found to be stable in the gap (but no starting structure put a second electron into the first one's distortion).", "Counting from the valence-band top, the study from r²SCAN's energies, in the same gap, has (+1/0) at 3.74 eV. That study's energy at a charge of 0 isn't plain r²SCAN's, whose self-interaction tends to spread a carrier. The trapped electron's energy is taken from its orbital, as calculated in the same structure without that carrier. Not all of that study's levels are settled.", "At a charge of +1, it has 7 O at 2.37 to 3.03 Å, where Sr had 8 O at 2.59 to 2.88 Å (of which 1 O is now 3.12 Å away). At a charge of 0, with one unpaired electron and 81% of the atoms' spin on one W, it has 7 O at 2.43 to 3.03 Å, where Sr had 8 O at 2.59 to 2.88 Å (of which 2 O are now 3.12 to 3.17 Å away).", "With self-interaction taken out, the study in r²SCAN traps an electron 0.79 eV from the conduction-band bottom, at a charge of 0. Methods can differ by half an eV or more on such a carrier, even on one structure.", "Where La has a partly filled d or f shell, its levels are less sure, since its structures and spins come from semilocal functionals, and a hybrid too can misplace such a shell. At a charge of −1 the extra electrons spread widely from each of the search's usual starting structures that settled in PBEsol, whose conduction band lies too low. A DX centre isn't ruled out.", "The remaining notes are on the crystal's structure and ground state.", "The crystal lies 17 meV per atom above another structure of this formula, a measured one (COD 2104688) in space group P2_1/c."], "on_the_method": {"known_error": "Twenty donors' levels were 0.13 eV from measured ones on average, but the eight deeper than 0.1 eV were 0.3 off and the worst 1.2."}}, "run_times": {"this_property": ["Our DFT code, HSE06 single point with band energies (10 atoms, 4×4×4 k-mesh, bands at 3 k-points): 25 s on 16 vCPUs (AMD EPYC).", "Our DFT code, r²SCAN single point with band energies (10 atoms, 5×5×5 k-mesh, bands at 4 k-points): 8 s on 4 vCPUs (AMD EPYC).", "Our DFT code, r²SCAN DFPT Γ-point phonons, permittivity and Born charges with their ground state (10 atoms, 4×4×4 k-mesh, further k-points of its own for the field's response): 13 s on 16 vCPUs (AMD EPYC).", "pydefect, finite-size charge corrections, 22 runs: 2 to 4 s each on 4 vCPUs, summing to 51 s.", "Its runs, timed or not, include those on the perfect crystal, and the semilocal search for the defect's structures."]}}